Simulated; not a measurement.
{"formula": "Ti4Ir5In", "space_group": "P4/mmm", "property": "Bader charges", "method": {"name": "r²SCAN, with Bader's analysis of the density", "program": "our DFT code", "known_error": "In our tests on over 100 crystals, our DFT code's and VASP's mean charges of an element differed by 0.01 e in the median, and by about 0.3 e at most, in perchlorates, where our DFT code's match a calculation with all the electrons."}, "notes": ["Sites are numbered by element in the order of the structure's list, and are given only where an element's atoms differ by 0.05 e or more.", "A Bader charge is not an oxidation state: in a salt it's usually smaller, and in an alloy it also counts how the atoms share the space.", "Our own script averages the atoms' charges, and gives any maximum of the density on a bond between two like atoms of a non-metal or metalloid to those atoms.", "Electrons between the atoms, as in an electride, count as an atom's unless the density has a maximum there.", "The values leave out spin–orbit coupling."], "values": {"mean_charges_e": {"Ti": 1.57, "Ir": -1.4, "In": 0.74}, "charges_of_unlike_sites_e": {"Ir1": -1.53, "Ir2": -1.48, "Ir3": -1.26}, "mean_basin_volumes_Å3": {"Ti": 8.9, "Ir": 20.8, "In": 14.3}}, "structure": {"cell": {"a": 3.212, "c": 14.89}, "sites": [["Ti", "2g", 0, 0, 0.0974], ["Ti", "2g", 0, 0, 0.2956], ["Ir", "1c", 0.5, 0.5, 0], ["Ir", "2h", 0.5, 0.5, 0.1946], ["Ir", "2h", 0.5, 0.5, 0.3878], ["In", "1b", 0, 0, 0.5]], "relaxed_in": "r²SCAN", "starting_structure": "a calculated one from the Alexandria database"}, "ground_state": {"method": "r²SCAN", "program": "our DFT code", "energy_above_hull_meV_per_atom": 107, "magnetic_order": "none"}, "run_times": {"this_property": ["Our DFT code, r²SCAN single point with Bader charges (10 atoms, 576 k-points): 48 s on 4 vCPUs (Intel Xeon)."]}}